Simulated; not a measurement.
{"formula": "La2Pt6AlB", "space_group": "I4mm", "property": "optical response and colour of a metal", "method": {"name": "r²SCAN", "program": "dft", "known_error": "In our tests on 21 metals, its reflectance near 633 nm missed the measured one by 4 percentage points in the median, but by 19 to 28 in copper, TiN and AuAl₂, and in an earlier test by 38 in VN."}, "notes": ["The spectrum is that of independent particles, without local fields or spin–orbit coupling. The free electrons' damping isn't calculated, but taken as 0.1 eV. The transitions between bands are smeared by 0.1 eV, and their lifetimes, which would smooth peaks and dips, are left out.", "A reflectance is a flat surface's at normal incidence, and the colour is that of its mirror reflection in daylight. They and ε are means over polarisations. The film is free-standing and has that mean ε, and the sunlight is AM1.5G. The sphere is far smaller than the wavelength, and a value for a range is a mean over photon energy.", "r²SCAN misplaces the f levels of La, so the transitions from or to them are unreliable.", "The lowest plasmon is taken as the first energy at which ε₁ rises through zero with an ε₂ under 2, or under 5 if that zero is sharp. The strongest peak of energy loss can lie far higher. Over 8 eV ε₁ often grazes zero, so the plasmon can be many eV wide, and another zero could have counted. Its energy hasn't been tested against measurement."], "values": {"unscreened_plasma_energy_of_free_electrons_eV": 3.48, "polarisation_of_plasmon_and_onset": "none, as they are those of the mean ε", "lowest_plasmon_eV": 12.28, "interband_onset_eV": null, "reflectance_percent": {"450 nm": 52, "550 nm": 54, "633 nm": 60, "650 nm": 62}, "permittivity_at_633_nm": {"ε1": -4.7, "ε2": 22}, "interband_ε2": {"0.5 eV": 22, "0.75 eV": 36, "1 eV": 40, "1.25 eV": 38, "1.5 eV": 39, "2 eV": 21, "3 eV": 15, "5 eV": 6.8}, "plasmonic_quality_−ε1/ε2_at_633_nm": 0.21, "colour_CIELAB": {"L*": 79, "a*": 2, "b*": 2, "C*": 3}, "sunlight_absorbed_by_an_opaque_piece_percent": 41, "daylight_through_a_10_nm_film_percent": 21, "width_of_hyperbolic_range_eV": 0.0, "absorption_of_a_small_sphere_in_water_um2_per_um3": {"400 to 700 nm": 14, "700 to 1350 nm": 3.3}, "mean_interband_ε2_from_800_to_2500_nm": 36}, "structure": {"cell": {"a": 5.866, "c": 10.568}, "sites": [["La", "4b", 0, 0.5, 0], ["Pt", "2a", 0, 0, 0.0574], ["Pt", "2a", 0, 0, 0.5659], ["Pt", "8c", 0.2364, 0.2364, 0.7501], ["Al", "2a", 0, 0, 0.3449], ["B", "2a", 0, 0, 0.8555]], "relaxed_in": "r²SCAN", "starting_structure": "a calculated one from the Alexandria database"}, "ground_state": {"method": "r²SCAN", "program": "dft", "energy_above_hull_meV_per_atom": 42, "magnetic_order": "none"}, "notes_on_the_results": {"notes": ["The mean ε₁ first rises through zero at 0.44 eV, but with an ε₂ of 29 that is too damped to count as a plasmon. The lowest zero that is sharp, or has little loss, is the plasmon at 12.28 eV.", "Up to 8 eV, the mean ε₂ of the transitions between bands has a local peak of 40 at 1.0 eV. It is already over 1 at 0.3 eV, the lowest energy that is looked at, so no onset is given. A clear window, in which it stays under 1 just above the plasmon, is looked for only where the plasmon lies under 5 eV.", "The absorption of a small sphere of it in water has no strong, clear peak between 0.5 and 5 eV, but rises to 71 μm² per μm³ by 5 eV. The sphere's plasmon needs ε₁ near −3.5 and a small ε₂.", "From 5.69 eV to 6.92 eV, ε₁ is negative for one polarisation and positive for another, and that is the widest of several such stretches. But to count as hyperbolic it has to be larger in size than ε₂ in both, and no such range is 0.05 eV wide. Within that stretch it comes nearest at 5.88 eV, where ε is −1.3 + 5.9i across c and 0.76 + 5.6i along c."]}, "run_times": {"this_property": ["r²SCAN single point with independent-particle optics (10 atoms, 392 k-points, 196-point k-mesh for the optics, 177 bands, k·p interpolation between the k-points): 93 s on 4 vCPUs (AMD EPYC)."]}}